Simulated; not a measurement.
{"formula": "Lu2WO6", "space_group": "P2_12_12_1", "property": "point defect", "of": {"defect": "Mn on W's site"}, "method": {"name": "r²SCAN supercell at one k-point, searched from several starting structures in PBEsol, relaxed in VASP, given its energies by single points in our DFT code, corrected for its size, and set against HSE06's band edges", "program": "VASP 6.6.1 for the supercells' structures, with our DFT code for their energies, our DFT code for the band edges and the permittivity, and pydefect 0.10.1 for the correction", "known_error": "Twenty-nine levels of Ti to Cu, nearly all in tetrahedral semiconductors, were 0.2 eV from measured ones on average, but both in gaps of over 3.5 eV were 0.8 too high; formation energies were 0.5 eV off for Schottky and Frenkel pairs, nearly all in halides, and a like calculation of neutral oxygen vacancies was 0.8 eV off. All those tests but the oxygen vacancies' had VASP's energies for the supercells, and not our DFT code's. The cells weren't relaxed again in our DFT code, which would usually change the energies only slightly. A capture's relaxation and emission peak are more sensitive to that."}, "notes": ["Charges from +1 to −3 were calculated, in a supercell of 72 atoms whose images lie 10.3 Å apart. There, at one mean-value k-point, away from Γ, VASP relaxed 27 defect structures with PBEsol, and then, with r²SCAN, the best at each charge that the defect held. A relaxation stops, often at its first step in the second functional, once it is predicted to gain under 4 meV more in the first or 8 meV in the second, and that gain is counted. One that runs out of steps may have up to 50 meV left. The size correction (after Kumagai and Oba) uses a static permittivity of 17.1 to 19.3 by axis.", "The remaining notes are on the crystal's structure and ground state.", "In a wide-gap oxide of Ti, V, Nb, Ta, Mo or W, the gap in r²SCAN is typically 0 to 15% below the measured edge of absorption, by our tests.", "With spin–orbit coupling a gap in r²SCAN is usually too narrow, so it needn't be nearer the real one than the gap without."], "caution": "The crystal's structure or ground state is in some doubt; see the notes after the results.", "structure": {"cell": {"a": 5.135, "b": 8.94, "c": 9.753}, "sites": [["Lu", "4a", 0.0147, 0.1038, 0.4674], ["Lu", "4a", 0.04, 0.2194, 0.8736], ["W", "4a", 0.0376, 0.4948, 0.3448], ["O", "4a", 0.09, 0.8421, 0.032], ["O", "4a", 0.1778, 0.6381, 0.8182], ["O", "4a", 0.1776, 0.9543, 0.302], ["O", "4a", 0.1975, 0.6412, 0.2345], ["O", "4a", 0.2345, 0.1155, 0.0699], ["O", "4a", 0.2468, 0.5896, 0.4955]], "relaxed_in": "r²SCAN", "starting_structure": "a calculated one from the Alexandria database"}, "values": {"host_band_gap_eV": 4.97, "stable_charges": [1, 0, -1, -2, -3], "transition_levels": [{"charges": "+1/0", "above_valence_band_eV": 0.96, "below_conduction_band_eV": 4.01}, {"charges": "0/-1", "above_valence_band_eV": 1.54, "below_conduction_band_eV": 3.43}, {"charges": "-1/-2", "above_valence_band_eV": 1.91, "below_conduction_band_eV": 3.05}, {"charges": "-2/-3", "above_valence_band_eV": 4.56, "below_conduction_band_eV": 0.4}], "formation_energy_with_fermi_level_at_valence_band_top_eV": {"+1": 2.1, "0": 3.06, "-1": 4.6, "-2": 6.51, "-3": 11.07}, "formation_energy_with_fermi_level_in_mid_gap_eV": 1.54, "growth_for_these_energies": {"favours_the_defect": "most", "chemical_potentials_from_elements_at_0_K_eV": {"Mn": -4.17, "W": -6.52}, "in_equilibrium_with": ["O₂ gas at 1000 K and 1 bar", "solid Lu₆WO₁₂ from the Materials Project", "solid Lu₂Mn₂O₇ from the Materials Project"]}, "unpaired_electrons": {"+1": 2, "0": 3, "-1": null, "-2": 3, "-3": null}, "capture_of_a_carrier": {"charge_before": -1, "captures": "electron", "zero_phonon_line_eV": 3.05, "relaxation_energy_eV": null, "mean_phonon_energy_meV": null, "huang_rhys_factor": null, "classical_barrier_to_nonradiative_capture_eV": null, "emission_peak_if_radiative_eV": null, "emission_width_at_300_K_eV": null}}, "ground_state": {"method": "r²SCAN", "program": "our DFT code", "energy_above_hull_meV_per_atom": 25, "magnetic_order": "none"}, "notes_on_the_results": {"notes": ["Aligned by the mean electrostatic potential, HSE06's valence-band top lies 0.78 eV below r²SCAN's, and its conduction-band bottom 0.45 eV above r²SCAN's, whose gap is 3.73 eV with the supercell's settings. These values leave out spin–orbit coupling, which narrows the ground state's gap by 0.15 eV. Unless it is said below, a deep level stays put while those edges move, so its depth changes by that edge's shift.", "The formation energies and levels are from single points in our DFT code with r²SCAN, at the same k-point, on the structures that VASP relaxed: the perfect cell's and the defect's at charges of +1, 0, −1, −2 and −3. The elements' energies are our DFT code's too, as the chemical potentials are. The structures, the spins, the orbitals that decide which states count and the relaxation that follows a capture are VASP's. So are r²SCAN's own gap and band edges above, and the energy by which the perfect crystal traps a carrier, which therefore compares only roughly with the energies here.", "At a charge of +1, with two unpaired electrons and 51% of the atoms' spin on one Mn, it has 6 O at 1.68 to 2.04 Å, where W had 6 O at 1.84 to 2.01 Å. At a charge of 0, with three unpaired electrons and 64% of the atoms' spin on one Mn, it has 6 O at 1.75 to 1.95 Å, where W had 6 O at 1.84 to 2.01 Å. At a charge of −1, with four unpaired electrons and 72% of the atoms' spin on one Mn, it has 6 O at 1.85 to 1.96 Å, where W had 6 O at 1.84 to 2.01 Å. At a charge of −2, with three unpaired electrons and 95% of the atoms' spin on one Mn, it has 6 O at 1.85 to 1.97 Å, where W had 6 O at 1.84 to 2.01 Å. At a charge of −3, with four unpaired electrons and 94% of the atoms' spin on one Mn, it has 6 O at 1.89 to 2.14 Å, where W had 6 O at 1.84 to 2.01 Å.", "At a charge of −1 the defect can capture an electron from the conduction-band bottom, which frees 3.05 eV. The energy that the atoms then give to phonons is too sensitive to the small forces that were left on the initial structure, so it isn't given, and nor is what follows from it. Any error in HSE06's gap passes into these energies. Transitions within Mn's own d or f shells weren't calculated. The electron is taken from its band's edge, though by this method it first traps itself in this crystal, by 0.68 eV, which would lower the zero-phonon line by as much.", "Where Mn has a partly filled d or f shell, its levels are less sure, since r²SCAN misplaces such a shell. The spin isn't settled, since with two unpaired electrons the charge of −1 lies only about 0.12 eV higher than with four. At a charge of −3 a state with two unpaired electrons lay lowest in PBEsol, but had some of its charge in a band. So the one that was kept, with four unpaired electrons, may be an excited state, and that charge more stable than it seems.", "O₂ is taken as no richer than at 1000 K and 1 bar, and all else is at 0 K. With the Fermi level less than 1.71 eV below the conduction-band bottom its energy is below zero, so it would form until it had pushed the Fermi level back.", "The level (−2/−3) lies inside r²SCAN's own conduction band, and would leave the gap if it moved with that edge to HSE06's. By this method, the last hole at a charge of +1 is bound hardly more deeply, if at all, than one that traps itself in the perfect crystal, which gains 0.93 eV with its self-interaction avoided. So it may belong or pass to the host, and that charge may not be stable. By this method, the last electron at a charge of −3 is bound hardly more deeply, if at all, than one that traps itself in the perfect crystal, which gains 0.68 eV with its self-interaction avoided. So it may belong or pass to the host, and that charge may not be stable. Only the nearest neighbours are listed, so longer bonds may be left out. In such a compound of W, HSE06's gap may be too wide as well as too narrow, and the levels' depths err with it. The edges' error also passes into the formation energies of charged states, and of those with a shallow or localised carrier.", "The remaining notes are on the crystal's structure and ground state.", "The crystal lies 25 meV per atom above another structure of this formula, a measured one (COD 7712111) in space group P2/c.", "The ground state's band edges weren't searched for again with spin–orbit coupling, so its gap with that may be too wide."]}, "run_times": {"this_property": ["Our DFT code, r²SCAN single point (36 atoms, 24 k-points): 34 s on 4 vCPUs (AMD EPYC).", "Our DFT code, HSE06 single point with band energies (36 atoms, 18 k-points, bands at 3 k-points): 5.7 min on 16 vCPUs (AMD EPYC).", "Our DFT code, r²SCAN single point with band energies (36 atoms, 54 k-points, bands at 4 k-points): 16 s on 16 vCPUs (AMD EPYC).", "Our DFT code, r²SCAN DFPT Γ-point phonons, permittivity and Born charges with their ground state (36 atoms, 24 k-points, further k-points of its own for the field's response): 3.0 min on 16 vCPUs (AMD EPYC).", "pydefect, finite-size charge corrections, 32 runs: 2 to 3 s each on 4 vCPUs (AMD EPYC), summing to 75 s.", "Our DFT code, r²SCAN single point, 6 runs (72 atoms, 1 k-point): from 16 s to 75 s (spin-polarised, charged cell) on 4 vCPUs (Intel Xeon), summing to 5.3 min.", "Its runs, timed or not, include those on the perfect crystal, and any on an element, but not those behind its hull of competing phases."]}}